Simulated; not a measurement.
{"step": "Ru(chd)(CO)3* → Ru(chd)(CO)2* + CO*", "abbreviations": {"chd": "1,3-cyclohexadiene, C6H8"}, "face": "Ru(10-15)", "about": "Part of a network of reactions for the thermal atomic layer deposition of Ru on itself. The slab was cut from the crystal at rev-vdW-DF2's lattice (a = 2.711, c = 4.276 Å), and is 7.2 Å thick, with its lowest 50% of atoms held. It has narrow (0001) terraces, between steps of both close-packed sorts. In rev-vdW-DF2's tests of this slab with Cl, CO and an adatom, a finer k-mesh than the energies' moved an energy of adsorption by up to 0.01 eV (0.6%), a wider cell (where the site was the same) by 0.01 eV (0.6%), and more held layers by 0.13 eV (7.0%), where the percentages are of those energies' mean size.", "method": "Plane-wave PAW DFT in our DFT code. rev-vdW-DF2 made the structures and vibrations, from starts that learned potentials proposed, and r²SCAN+rVV10, optB88-vdW and RPBE are single points on those structures. optB88-vdW is close kin to rev-vdW-DF2, so their agreement shows little, and RPBE has no dispersion, so it binds large fragments too weakly. A star marks what is adsorbed. Each fragment is alone in its cell on a clean face, where a film that grows is crowded and rough. Energies are electronic, with no zero-point energy unless they say so. The slab is Ru100, with its lowest 50 atoms held, in a cell of 1.69 nm² by 25 Å, with a dipole correction. Its k-mesh is 2×2 shifted for structures and 2×2 shifted for energies, which are extrapolated from a Gaussian smearing of 0.2 eV. Each energy had a search for lower electronic states. rev-vdW-DF2's also tested for a magnet, and the other methods have spin only where it found one. Wavenumbers are with the slab held still, so by the reduced mass the stretch of a bond to one of its atoms is too low, by up to about half where that atom is much the lighter. Reactants and products are each at their lowest found, and apart, from runs that aren't among those timed here. For a metal complex that any cycle doses, a whole silane, H2, O2, O3 and N2O, that is only among the forms in which it lands from the gas. Free molecules and solids were relaxed in rev-vdW-DF2 too, in cells and meshes of their own, and each method has one cutoff for them and the slab. Atoms count as bonded within 1.22 times the sum of their covalent radii plus 0.1 Å, and hollows of different stacking aren't told apart.", "search": "The learned potential PET-MAD began 18 scans and 40 guesses with the bonds half made, and refined the lowest, which it also tried at 24 other places. Another learned potential climbed from 32 copies of the lowest tops. A second search began from a low pose of Ru(chd)(CO)3* that DFT had relaxed. DFT tried 6 of the lowest paths, and a lower one may exist. Moves between sites and conformers are taken to be faster than the step. One calculator jumped between all these structures, which is the likely cause of any warning on its trajectory's energy.", "known_errors": ["Against 15 barriers of small molecules on Ru, Rh, Ir and NiAl, derived from measurements (three are those of functionals that match molecular beams, one of them RPBE), the mean absolute error was 0.41 eV (46% of the mean size) in rev-vdW-DF2, 0.50 (55%) in r²SCAN+rVV10, 0.35 (39%) in optB88-vdW and 0.16 (18%) in RPBE. On average rev-vdW-DF2 put the 7 from the gas 0.56 eV (77%) too low, the 5 splittings on the surface 0.29 eV (31%) too low and the 3 recombinations 0.28 eV (22%) too high. In rev-vdW-DF2, 29 differences between them of over 0.2 eV (0.87 on average) were 58% off, and 86% had the right sign. So rev-vdW-DF2 missed our pass mark (0.2 eV and 25%, with differences under 50% off and 85% right in sign). RPBE met it. Trends between faces are barely tested. No measured case had a halogen, a precursor or a large ligand, or was on Mo or a silicide.", "In all 26 whole reactions that were checked against tabulated enthalpies (of metal halides, carbonyls and RuO₄), all four methods put the way from the gaseous precursor to the film too far uphill, by a mean 1.6 to 1.9 eV a molecule (47% to 57% of the mean size). Their spread doesn't show this error, and how it's shared among the steps is unknown.", "A random 162 steps were searched again on PET-MAD alone, about three times as hard and from another seed. In rev-vdW-DF2 its top was over 0.1 eV lower (about 14% of a typical barrier) in 24, and that much higher in 11. Only 10 of the lower ones were converged saddles that lead to the products, and those were at most 0.5 eV lower.", "As a test of the program alone, VASP made r²SCAN+rVV10 single points on the same structures for 1099 steps of smaller fragments without spin. Its barriers differed from our DFT code's by a mean 0.004 eV (0.6% of their mean size), and by at most 0.03."], "outcome": "The top is a saddle that was converged on DFT's forces, with a negative curvature along its mode. DFT relaxations from its two sides gave the structures before and after it. Those could stop at 0.05 eV/Å, so either may be a shelf and no true minimum.", "reaction_energy_eV": {"rev-vdW-DF2": -1.4, "r²SCAN+rVV10": -1.51, "optB88-vdW": -1.28, "RPBE": -0.93, "range": "0.58 eV, 45% of their mean size (0.23 eV without RPBE)", "signs": "agree"}, "in_rev-vdW-DF2": {"apart": {"Ru(chd)(CO)3*": "Ru to 3 Ru; C to 1 Ru (×2); C to 2 Ru (×2); O to 1 Ru (×2)", "Ru(chd)(CO)2*": "Ru to 5 Ru; C to 2 Ru; C to 1 Ru (×4); O to 1 Ru", "CO*": "C to 3 Ru; O to 2 Ru"}, "along_the_path": {"before": {"eV_against_the_top_on_the_structures_mesh": -0.07, "parting_Ru1–C18_Å": 2.15, "bonded": "Ru to 3 Ru; C to 3 Ru (×2); O to 1 Ru (×2); C to 2 Ru; O to 2 Ru"}, "top": {"eV_against_the_top_on_the_structures_mesh": 0.0, "parting_Ru1–C18_Å": 2.48, "bonded": "Ru to 3 Ru; C to 3 Ru (×3); O to 1 Ru (×2); O to 2 Ru"}, "after": {"eV_against_the_top_on_the_structures_mesh": -0.57, "parting_Ru1–C18_Å": 3.71, "bonded": "Ru to 4 Ru; C to 3 Ru (×2); O to 1 Ru; O to 2 Ru; C to 2 Ru"}}, "at_the_top": {"bonds_to_the_slab_Å": {"Ru1–Ru(s)": [2.7, 2.78, 2.79], "C16–Ru(s)": [2.09, 2.25, 2.39], "O17–Ru(s)": [2.16], "C18–Ru(s)": [2.03, 2.07, 2.39], "O19–Ru(s)": [2.18, 2.32], "C20–Ru(s)": [2.17, 2.21, 2.26], "O21–Ru(s)": [2.13]}, "own_bonds_Å": {"Ru1–C2": 2.17, "Ru1–C4": 2.18, "C2–C4": 1.43, "Ru1–C6": 2.29, "C4–C6": 1.42, "C6–C8": 1.51, "C8–C11": 1.54, "Ru1–C14": 2.26, "C2–C14": 1.43, "C11–C14": 1.51, "Ru1–C16": 2.01, "C16–O17": 1.25, "Ru1–C18": 2.48, "C18–O19": 1.31, "Ru1–C20": 1.98, "C20–O21": 1.26}, "bader_charge_e": -1.6, "bader_charges_e": {"Ru1": 0.66, "C2": -0.09, "C4": -0.09, "C6": -0.11, "C8": 0.06, "C11": 0.06, "C14": -0.1, "C16": 0.41, "O17": -1.08, "C18": 0.21, "O19": -1.07, "C20": 0.37, "O21": -1.08}, "work_function_eV": {"clean": 4.87, "with_it": 4.51}, "d_band_centre_of_the_bonded_atoms_when_clean_eV": -1.43, "largest_move_of_a_slab_atom_Å": 0.19}}, "notes": ["Whatever has over nine atoms other than H is in a wider cell than the rest. Each energy is taken against its own cell's clean slab."], "doubts": ["Some of these results are doubtful; see the notes after them."], "notes_on_the_results": {"doubts": ["On PET-MAD the molecule broke as it landed in 11 of 64 tries, so it probably also has a faster way to split than this one."]}, "run_times": ["a search for a fragment's poses with the learned potential PET-MAD (121 atoms): 1,047 s on 16 vCPUs (AMD EPYC).", "a search for a step's saddles with the learned potential PET-MAD, 2 runs (121 atoms): 1,523 to 2,349 s each on 16 vCPUs (Intel Xeon).", "rev-vdW-DF2 search for a saddle and its ends in our DFT code, with the learned potential PET-MAD choosing the steps, 3 runs (121 atoms): 1,746 to 3,477 s each on 16 vCPUs (AMD EPYC, Intel Xeon).", "rev-vdW-DF2 relaxation of a slab in our DFT code (100 atoms): 60 s on 16 vCPUs (AMD EPYC).", "rev-vdW-DF2 single point on a slab in our DFT code, with a search for lower electronic states, 3 runs (100 to 121 atoms): 44 to 1,246 s each on 16 vCPUs (AMD EPYC, Intel Xeon).", "r²SCAN+rVV10 single point on a slab in our DFT code, with a search for lower electronic states, 2 runs (100 to 121 atoms): 226 to 574 s each on 16 vCPUs (AMD EPYC, Intel Xeon).", "optB88-vdW single point on a slab in our DFT code, with a search for lower electronic states, 2 runs (100 to 121 atoms): 54 to 83 s each on 16 vCPUs (AMD EPYC).", "RPBE single point on a slab in our DFT code, with a search for lower electronic states, 2 runs (100 to 121 atoms): 59 to 78 s each on 16 vCPUs (Intel Xeon).", "searches for saddles and their ends with a learned potential, and not DFT (121 atoms): 29 s on one shared H100.", "rev-vdW-DF2 force constants of an adsorbate by finite differences in our DFT code, 4 runs (121 atoms): 1,173 to 1,621 s each on 16 vCPUs (AMD EPYC, Intel Xeon)."]}